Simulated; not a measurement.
{"formula": "YN", "space_group": "Fm-3m", "property": "Seebeck coefficient against doping and temperature", "of": {"carriers": "holes"}, "method": {"name": "Boltzmann equation at a constant relaxation time, on r²SCAN's bands with spin–orbit coupling", "program": "The DFT code and BoltzTraP2 26.3.1", "known_error": "In our tests on 18 doped crystals with gaps under 1 eV in r²SCAN, it missed 76 measured coefficients by 24 μV/K in the median, and nine in ten by under 100."}, "notes": ["BoltzTraP2 interpolated the bands from 177 k-points that symmetry leaves distinct, and misses further points near the edges by about 1 meV.", "The undoped values hang on the gap, and the coefficient above all on the assumption that electrons and holes have the same relaxation time. At 300 K they hold only for a perfect crystal, since a real one's defects can outnumber so few carriers. At 300 K the coefficient can be tens of μV/K off, since the sums count no state over 18 kT from the Fermi level.", "Each mass is that of one parabolic band with as many holes and the same conductivity or Seebeck coefficient. Those are of the holes alone, and count the undoped crystal's own among them.", "While one sign of carrier conducts, the coefficient depends on how the relaxation time changes with energy, and not on its length. The second set of values has scattering in proportion to the density of states, which in doped crystals missed measurements by more, nearly always falling short, and sometimes had the wrong sign.", "Doping only moves the Fermi level in the static crystal's bands, which is crude at 10²¹ per cm³. Phonon drag and polarons are left out, and whether the crystal can be so doped or so heated isn't calculated."], "caution": "Some of these results are doubtful; see the notes after them.", "values": {"net_doping_per_cm3": [1e+18, 1e+19, 1e+20, 1e+21], "seebeck_coefficient_microvolt_per_K": {"300 K": [510, 316, 149, 45], "600 K": [454, 423, 236, 97], "900 K": [-99, 319, 301, 150]}, "seebeck_coefficient_with_scattering_by_density_of_states_microvolt_per_K": {"300 K": [432, 241, 95, 19], "600 K": [229, 344, 169, 38], "900 K": [-281, 79, 214, 63]}, "conductivity_over_relaxation_time_1e18_per_ohm_m_s": {"300 K": [0.048, 0.48, 4.7, 45], "600 K": [0.056, 0.47, 4.7, 44], "900 K": [0.44, 0.59, 4.6, 43]}, "undoped_seebeck_coefficient_microvolt_per_K": {"300 K": -477, "600 K": -244, "900 K": -163}, "undoped_seebeck_coefficient_with_scattering_by_density_of_states_microvolt_per_K": {"300 K": -716, "600 K": -415, "900 K": -306}, "undoped_conductivity_over_relaxation_time_1e18_per_ohm_m_s": {"300 K": 5.6e-05, "600 K": 0.04, "900 K": 0.47}, "undoped_carriers_of_each_sign_per_cm3": {"300 K": 330000000000000.0, "600 K": 2.4e+17, "900 K": 3e+18}, "fermi_level_below_the_valence_band_top_eV": {"300 K": [-0.08, -0.02, 0.06, 0.27], "600 K": [-0.23, -0.11, 0.03, 0.25], "900 K": [-0.3, -0.22, -0.03, 0.22]}, "conductivity_mass_in_electron_masses": {"300 K": [0.59, 0.59, 0.6, 0.62], "600 K": [0.6, 0.6, 0.6, 0.63], "900 K": [0.61, 0.61, 0.62, 0.65]}, "seebeck_mass_in_electron_masses": {"300 K": [1.1, 1.2, 1.3, 1.5], "600 K": [1.4, 1.4, 1.4, 1.7], "900 K": [1.6, 1.6, 1.6, 2.0]}, "highest_power_factor_over_relaxation_time_1e10_W_per_m_K2_s": {"300 K": 11, "600 K": 42, "900 K": 98}, "doping_at_that_power_factor_per_cm3": {"300 K": 2e+20, "600 K": 1e+21, "900 K": 1e+21}, "seebeck_coefficient_at_that_power_factor_microvolt_per_K": {"300 K": 102, "600 K": 97, "900 K": 150}, "with_a_coefficient_of_at_least_100_microvolt_per_K": {"highest_power_factor_over_relaxation_time_1e10_W_per_m_K2_s": {"600 K": 41}, "doping_at_that_power_factor_per_cm3": {"600 K": 9e+20}, "seebeck_coefficient_at_that_power_factor_microvolt_per_K": {"600 K": 101}}, "gap_of_these_bands_eV": 0.56}, "structure": {"cell": {"a": 4.896}, "sites": [["Y", "4a", 0, 0, 0], ["N", "4b", 0.5, 0.5, 0.5]], "relaxed_in": "r²SCAN", "starting_structure": "a measured one from the Crystallography Open Database"}, "ground_state": {"method": "r²SCAN", "program": "dft", "energy_above_hull_meV_per_atom": 0, "magnetic_order": "none"}, "notes_on_the_results": {"notes": ["The undoped crystal's own electrons and holes change the coefficient by 10 μV/K or more up to 10¹⁸ per cm³ at 600 K and up to 10¹⁹ at 900 K, and the second set's often at heavier doping and lower temperature too. Those values, of which some even have their sign reversed, hang on the gap, and on giving electrons and holes the same relaxation time. r²SCAN usually makes a gap too narrow. HSE06 gives these bands a gap of 1.07 eV.", "The bands have a gap of 0.56 eV, against a gap of 0.58 eV without spin–orbit coupling.", "Within 0.3 eV of their top, the valence bands have maxima at Γ (one valley, shared by 2 bands) and at Γ (one valley, 0.06 eV lower).", "The highest power factor is sought among the dopings of 10¹⁷ to 10²¹ per cm³ that give the coefficient the carriers' own sign, and leave the Fermi level within 0.5 eV of the gap. At 600 and 900 K it is still rising at one of those limits. At 600 K its coefficient is under 100 μV/K in size, so the carriers' own conduction of heat would leave a poor thermoelectric.", "The remaining notes are on the crystal's structure and ground state.", "At its size, the gap in r²SCAN is typically 20 to 40% too narrow, by our tests, and can be under half the real one."]}, "run_times": {"this_property": ["r²SCAN+SOC single point with band energies, 4 runs (2 atoms, 9×9×9 k-mesh): from 5 s (bands at 60 k-points) to 9 s (bands at 78 k-points) on 4 vCPUs, summing to 25 s.", "BoltzTraP2, band interpolation and Boltzmann transport (2 atoms, 4 bands, 177 irreducible k-points): 25 s on 4 vCPUs (Intel Xeon).", "BoltzTraP2, band interpolation and search for valleys (2 atoms, 4 bands, 177 irreducible k-points): 37 s on 4 vCPUs (Intel Xeon).", "Together these used 5.8 vCPU-minutes."]}}